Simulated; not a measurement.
{"title": "AsH₃(g) → AsH₂* + H*, at the two atoms of one dimer (bare Ge and bare Ge) on Ge(001)-2×1, strained by −3.0% in its plane", "sort": "dissociative adsorption", "process": "epitaxy on Ge from the vapour, or its doping, pretreatment or contamination", "equation": "AsH₃(g) → AsH₂* + H*", "surface": "Ge(001)-2×1, strained by −3.0% in its plane: rows of dimers, eight to a cell. It is clean. The site is the two atoms of one dimer (Ge and Ge), which are bare. In the equation, * marks a group on the surface.", "molecules": ["arsine"], "series": [{"series": "dissociative adsorption, as the strain changes (reaction: AsH₃(g) → AsH₂* + H*; crystal: Ge; face: (001)-2×1; cover of the other sites: none; at the two atoms of one dimer (bare Ge and bare Ge))", "what_changes": "the strain", "here": "strained by −3.0% in its plane"}, {"series": "dissociative adsorption, as the crystal changes (reaction: AsH₃(g) → AsH₂* + H*; face: (001)-2×1; cover of the other sites: none; site: the two atoms of one dimer; strain: strained by −3.0% in its plane)", "what_changes": "the crystal", "here": "Ge, at the two atoms of one dimer (bare Ge and bare Ge)"}, {"series": "dissociative adsorption, as the reaction changes (crystal: Ge; face: (001)-2×1; cover of the other sites: none; strain: strained by −3.0% in its plane; at the two atoms of one dimer (bare Ge and bare Ge))", "what_changes": "the reaction", "here": "AsH₃(g) → AsH₂* + H*"}], "method": {"slab": "The slab has 7 atomic layers, and was built, before its strain, at the bulk's r²SCAN+rVV10 lattice constants. Its lowest two layers are held, as is the underside's ending of H. The top's reconstruction and cover were chosen, and weren't tested against others. For this record DFT relaxed all but the 64 held atoms of the slab's 144 (Ge₁₁₂H₃₂), in a periodic cell of 15.52 by 15.52 Å at 90° (2.41 nm²) that is 25 Å high.", "dft": "Plane-wave PAW DFT in our DFT code, with a cutoff of 510 eV (around which the plane waves fade out), the single k-point (0.25, 0.25), Gaussian smearing of 0.02 eV and a dipole correction. Each gas is one molecule in a box, at the same cutoff. Structures were converged on r²SCAN+rVV10's own forces, to 0.03 eV/Å unless a doubt says otherwise, by our optimiser, in which a learned potential only chooses the next point. Each energy is then a single point with a search for lower electronic states, magnetic ones included. The values in HSE06-D3(BJ), rev-vdW-DF2 and RPBE are such single points on r²SCAN+rVV10's structures, and not those methods' own minima or saddles. RPBE has no dispersion term, so can put a state that dispersion binds, as it does a large adsorbed molecule, far too high.", "search": "Paths were searched with the potential PET-MAD (PET-MAD-S 1.6, learned from r²SCAN without spin), with D3(BJ) added. From 2 choices of reacting atoms it relaxed 218 poses with the bonds half made, tried to climb from 28 of them to saddles, and drove the bonds from 20 other starts, and found 43 paths, repeats included. Some of those tries were on this slab with its other bare atoms of group IV capped by H, since the potential can let them catch the fragments. A saddle from there was only a first guess on the bare slab. 2 of the lowest paths were then tried in DFT. The record gives one that runs downhill from the gas if there is one, and otherwise the lowest, preferring those without side reactions. Each saddle has a negative curvature in DFT, and was followed down on both sides. A lower path, or another reaction altogether, may exist. Any barrier between the gas and the path's start wasn't searched for in DFT.", "zero_point_terms": "They are harmonic, from the vibrations of 10 atoms at and around the reacting bonds, with all the others held. Each is for r²SCAN+rVV10's own states, and needn't suit a method whose value is between others.", "warnings": "The optimiser's points go through the program's interface for dynamics, which can warn of a trajectory's energy whenever the search jumps to an unrelated structure. A real change of electronic state at a given structure shows against its single point, and is then listed as a doubt."}, "known_errors": ["This sort of step missed our check against measurements. Against 3 measured activation energies of hydrides' and HCl's sticking on Si(001) and Ge(001), with zero-point terms added and the lowest of our mechanisms for each, r²SCAN+rVV10 was off by 0.33 eV on average (98% of their mean size), and too low in each. On the same structures the error was 0.26 eV (77%) in HSE06-D3(BJ), 0.21 eV (62%) in rev-vdW-DF2, 0.19 eV (57%) in RPBE. An apparent activation energy of sticking is only a rough measure of the saddle's energy from the gas.", "In 94 random steps of this kind, a second search with two to four times the tries found a path more than 0.1 eV lower, or one with no barrier, in 6, where barriers averaged 1.0 eV. Six slower ones hadn't ended, and neither search can find a mechanism that wasn't among its routes.", "On our structures, mostly of non-metals, VASP's single points repeated 133 of r²SCAN+rVV10's barriers to 0.008 eV on average (1% of their mean size), and 159 reaction energies to 0.012 eV (1%). A finer k-mesh moved such values by under 0.01 eV on average (under 1%), and by 0.17 eV at most.", "Energies are electronic ones, extrapolated to no smearing, with no zero-point, thermal or entropy terms and no spin–orbit coupling. They hold for this slab and coverage, and the slab's size wasn't varied for this case."], "reacting_bonds": {"site_and_mechanism": "AsH₂ goes to a surface Ge atom and H to the other", "bonds_to_form": ["As145–Ge11", "H146–Ge12"], "bonds_to_break": ["As145–H146"]}, "outcome": "One saddle was found on the path.", "values": [{"quantity": "barrier", "definition": "The energy of the saddle less that of the path's start.", "eV": {"r²SCAN+rVV10": 0.76, "HSE06-D3(BJ)": 0.88, "rev-vdW-DF2": 0.78, "RPBE": 0.76}, "agreement": "The slab's 3 methods with dispersion span 0.12 eV, or 16% of r²SCAN+rVV10's value.", "zero_point_term_to_add_eV": {"r²SCAN+rVV10": -0.09}}, {"quantity": "saddle's energy from the gas", "definition": "The energy of the saddle less that of the reactants apart. It's negative where the saddle lies below the gas's level.", "eV": {"r²SCAN+rVV10": -0.07, "HSE06-D3(BJ)": -0.13, "rev-vdW-DF2": 0.16, "RPBE": 0.59}, "agreement": "The slab's 3 methods with dispersion disagree on the sign, and span 0.29 eV. RPBE, without dispersion, has the opposite sign to r²SCAN+rVV10.", "zero_point_term_to_add_eV": {"r²SCAN+rVV10": -0.03}}, {"quantity": "reverse barrier", "definition": "The energy of the saddle less that of the path's end.", "eV": {"r²SCAN+rVV10": 1.66, "HSE06-D3(BJ)": 1.7, "rev-vdW-DF2": 1.51, "RPBE": 1.52}, "agreement": "The slab's 3 methods with dispersion span 0.19 eV, or 11% of r²SCAN+rVV10's value.", "zero_point_term_to_add_eV": {"r²SCAN+rVV10": -0.08}}, {"quantity": "adsorption energy", "definition": "The energy of the path's start less that of the reactants apart. It's negative where the gas binds. In that state Ge11–As145 formed already, though none of the step's bonds has parted. Only places near the reacting sites were searched.", "eV": {"r²SCAN+rVV10": -0.83, "HSE06-D3(BJ)": -1.0, "rev-vdW-DF2": -0.62, "RPBE": -0.17}, "agreement": "The slab's 3 methods with dispersion agree on the sign, and span 0.38 eV, or 46% of r²SCAN+rVV10's value. RPBE, without dispersion, has the same sign as r²SCAN+rVV10.", "zero_point_term_to_add_eV": {"r²SCAN+rVV10": 0.06}}, {"quantity": "reaction energy", "definition": "The energy of the path's end less that of the reactants apart. It's negative where the step releases energy. The product is the minimum in which this path ends, and may not be the lowest.", "eV": {"r²SCAN+rVV10": -1.73, "HSE06-D3(BJ)": -1.83, "rev-vdW-DF2": -1.35, "RPBE": -0.93}, "agreement": "The slab's 3 methods with dispersion agree on the sign, and span 0.48 eV, or 28% of r²SCAN+rVV10's value. RPBE, without dispersion, has the same sign as r²SCAN+rVV10.", "zero_point_term_to_add_eV": {"r²SCAN+rVV10": 0.04}}], "rate_constants": {"about": "log₁₀ of rates in s⁻¹ over one saddle at one site, by harmonic transition-state theory. Each takes its method's energies, and r²SCAN+rVV10's quantum vibrations of the atoms that the zero-point terms cover, with those under 50 cm⁻¹ raised to that. The spread is that of the methods with dispersion. It isn't the whole error, since tunnelling, other paths, anharmonic motion and the other atoms' entropy are left out. None is given where a barrier is too low for the theory, or from a molecule that the method binds by under 3kT. They haven't been checked against measurements, and aren't rates of growth or etching.", "tables": [{"of": "From the gas over the saddle. It's for a free site and an ideal gas at 1 Torr, and holds while adsorbed molecules mostly desorb again. None is given where they would mostly fill the site.", "rates": [{"celsius": 300, "log10_per_second": {"r²SCAN+rVV10": 2.7, "HSE06-D3(BJ)": 3.2, "rev-vdW-DF2": 0.7, "RPBE": -3.1}, "spread_in_decades": 2.5}, {"celsius": 400, "log10_per_second": {"r²SCAN+rVV10": 2.7, "HSE06-D3(BJ)": 3.1, "rev-vdW-DF2": 0.9, "RPBE": -2.3}, "spread_in_decades": 2.2}, {"celsius": 500, "log10_per_second": {"r²SCAN+rVV10": 2.6, "HSE06-D3(BJ)": 3.0, "rev-vdW-DF2": 1.1, "RPBE": -1.7}, "spread_in_decades": 1.9}]}, {"of": "From the path's start over the saddle. The molecule can desorb instead, so this doesn't rank gases by how readily they react.", "rates": [{"celsius": 300, "log10_per_second": {"r²SCAN+rVV10": 6.4, "HSE06-D3(BJ)": 5.3, "rev-vdW-DF2": 6.2, "RPBE": null}, "spread_in_decades": 1.1}, {"celsius": 400, "log10_per_second": {"r²SCAN+rVV10": 7.3, "HSE06-D3(BJ)": 6.4, "rev-vdW-DF2": 7.1, "RPBE": null}, "spread_in_decades": 0.9}, {"celsius": 500, "log10_per_second": {"r²SCAN+rVV10": 7.9, "HSE06-D3(BJ)": 7.2, "rev-vdW-DF2": 7.8, "RPBE": null}, "spread_in_decades": 0.7}]}, {"of": "Backwards from the path's end over the saddle.", "rates": [{"celsius": 300, "log10_per_second": {"r²SCAN+rVV10": -1.1, "HSE06-D3(BJ)": -1.4, "rev-vdW-DF2": 0.2, "RPBE": 0.1}, "spread_in_decades": 1.6}, {"celsius": 400, "log10_per_second": {"r²SCAN+rVV10": 1.0, "HSE06-D3(BJ)": 0.7, "rev-vdW-DF2": 2.1, "RPBE": 2.0}, "spread_in_decades": 1.4}, {"celsius": 500, "log10_per_second": {"r²SCAN+rVV10": 2.6, "HSE06-D3(BJ)": 2.3, "rev-vdW-DF2": 3.5, "RPBE": 3.4}, "spread_in_decades": 1.2}]}]}, "states": {"about": "All of these are r²SCAN+rVV10's, unless a key names another method. An atom's number is its place in the cell, and a bonded neighbour is any atom within about 1.3 times the sum of the covalent radii, which at a saddle can be a mere contact. Energies count from the surface before the step, with any arriving gas far away. An imaginary wavenumber is from DFT's curvature along a direction that the optimiser's model gave, so its size is a lower limit. Stiff vibrations are the harmonic ones above 1300 cm⁻¹, of the atoms around the reacting bonds alone. Bader's charges are left out where their basins were doubtful, and on a slab with covalent bonds between like atoms, where their signs can mislead. Löwdin's are on another scale, and are too positive by the electrons that their orbitals miss, as their mean shows. A slab's gap and edges are those of the whole thin slab at its k-points, surface states and underside included, so they aren't the material's own. Those points omit Γ, so they can overstate even the slab's gap, and serve only to compare states. Where a molecule has no bound empty level, its LUMO is a state of its box. The dipole is the whole cell's, and is positive where its positive end is on top.", "in_order": [{"state": "the surface before the step", "is": "a minimum", "bonded_neighbours_Å": {"Ge11": "Ge27 2.41, Ge23 2.41, Ge12 2.52", "Ge12": "Ge24 2.50, Ge28 2.50, Ge11 2.52"}, "loewdin_charges_e": {"Ge11": 0.21, "Ge12": -0.09, "mean of all atoms": 0.03}, "gap_eV": {"r²SCAN+rVV10": 0.78, "HSE06-D3(BJ)": 1.16}, "band_edges_from_the_vacuum_eV": {"r²SCAN+rVV10": {"highest_filled": -5.02, "lowest_empty": -4.24}, "HSE06-D3(BJ)": {"highest_filled": -5.12, "lowest_empty": -3.97}}, "dipole_e_Å": -0.09}, {"state": "the arriving gas", "is": "a molecule of AsH₃", "lengths_Å": {"As145–H146": 1.52}, "stiff_vibrations_per_cm": [2189, 2204, 2204], "bonded_neighbours_Å": {"As145": "H148 1.52, H147 1.52, H146 1.52", "H146": "As145 1.52"}, "loewdin_charges_e": {"As145": 0.09, "H146": 0.03, "mean of all atoms": 0.04}, "homo_lumo_gap_eV": {"r²SCAN+rVV10": 6.79, "HSE06-D3(BJ)": 6.85}}, {"state": "the path's start", "is": "a minimum", "energy_eV": -0.83, "lengths_Å": {"As145–Ge11": 2.52, "H146–Ge12": 4.5, "As145–H146": 1.5}, "stiff_vibrations_per_cm": [2118, 2247, 2265], "bonded_neighbours_Å": {"Ge11": "Ge23 2.44, Ge27 2.44, Ge12 2.57, As145 2.52", "Ge12": "Ge28 2.50, Ge24 2.50, Ge11 2.57", "As145": "H148 1.50, H146 1.50, H147 1.51, Ge11 2.52", "H146": "As145 1.50"}, "loewdin_charges_e": {"Ge11": 0.06, "Ge12": -0.12, "As145": 0.41, "H146": 0.06, "mean of all atoms": 0.03}, "gap_eV": {"r²SCAN+rVV10": 0.78, "HSE06-D3(BJ)": 1.15}, "dipole_e_Å": 0.34}, {"state": "the saddle", "is": "a saddle", "energy_eV": -0.07, "lengths_Å": {"As145–Ge11": 2.47, "H146–Ge12": 2.0, "As145–H146": 1.71}, "angles_deg": {"H146–As145–Ge11": 84, "As145–H146–Ge12": 119}, "imaginary_wavenumber_per_cm": 855, "stiff_vibrations_per_cm": [2104, 2236], "bonded_neighbours_Å": {"Ge11": "Ge23 2.42, Ge27 2.42, Ge12 2.53, As145 2.47", "Ge12": "Ge24 2.46, Ge28 2.46, Ge11 2.53", "As145": "H148 1.50, H147 1.52, H146 1.71, Ge11 2.47", "H146": "As145 1.71"}, "loewdin_charges_e": {"Ge11": 0.04, "Ge12": -0.11, "As145": 0.25, "H146": 0.05, "mean of all atoms": 0.03}, "gap_eV": {"r²SCAN+rVV10": 0.8, "HSE06-D3(BJ)": 1.18}, "dipole_e_Å": 0.23}, {"state": "the path's end", "is": "a minimum", "energy_eV": -1.73, "lengths_Å": {"As145–Ge11": 2.44, "H146–Ge12": 1.54, "As145–H146": 4.02}, "stiff_vibrations_per_cm": [2059, 2126, 2149], "bonded_neighbours_Å": {"Ge11": "Ge23 2.43, Ge27 2.44, Ge12 2.49, As145 2.44", "Ge12": "H146 1.54, Ge28 2.43, Ge24 2.43, Ge11 2.49", "As145": "H148 1.52, H147 1.52, Ge11 2.44", "H146": "Ge12 1.54"}, "loewdin_charges_e": {"Ge11": 0.07, "Ge12": 0.11, "As145": 0.04, "H146": -0.01, "mean of all atoms": 0.03}, "gap_eV": {"r²SCAN+rVV10": 0.79, "HSE06-D3(BJ)": 1.17}, "dipole_e_Å": -0.07}]}, "structures": {"about": "Positions in Å of the reacting groups and the atoms that hold them, with the vacuum along +z. The slab is periodic in its plane, so two bonded atoms may be printed a cell apart. The minima and saddles are r²SCAN+rVV10's.", "the path's start": "Ge11 8.63 7.76 15.30; Ge12 11.11 7.76 16.00; Ge23 7.86 5.69 14.27; Ge24 11.55 5.98 14.30; Ge27 7.85 9.83 14.27; Ge28 11.55 9.55 14.30; As145 7.30 7.75 17.44; H146 7.48 6.63 18.41; H147 5.79 7.72 17.27; H148 7.43 8.92 18.37", "the saddle": "Ge11 8.48 7.75 15.30; Ge12 10.97 7.76 15.78; Ge23 7.84 5.66 14.28; Ge24 11.56 5.91 14.28; Ge27 7.83 9.86 14.30; Ge28 11.58 9.62 14.29; As145 8.48 7.67 17.77; H146 10.16 7.48 17.58; H147 7.42 7.06 18.68; H148 8.41 9.11 18.22", "the path's end": "Ge11 8.36 7.76 15.52; Ge12 10.85 7.76 15.55; Ge23 7.86 5.72 14.29; Ge24 11.56 5.85 14.24; Ge27 7.85 9.80 14.30; Ge28 11.56 9.67 14.24; As145 7.56 7.60 17.82; H146 11.48 7.76 16.95; H147 6.11 7.54 17.34; H148 7.49 9.12 17.95"}, "run_times": ["relaxations with the learned potential PET-MAD and D3(BJ) (144 atoms): 31 s on 8 vCPUs (Intel Xeon).", "r²SCAN+rVV10 relaxation in our DFT code, with the learned potential PET-MAD choosing the steps, 5 runs (144 to 148 atoms): 119 to 391 s each on 16 vCPUs (AMD EPYC, Intel Xeon, Intel Xeon 6975P-C).", "r²SCAN+rVV10 single point in our DFT code, with a search for lower electronic states, 8 runs (144 to 148 atoms): 225 to 690 s each on 16 vCPUs (AMD EPYC, Intel Xeon).", "search for the step's paths with the learned potential PET-MAD and D3(BJ), 2 runs (148 to 162 atoms): 2,842 to 3,907 s each on 16 vCPUs (AMD EPYC).", "r²SCAN+rVV10 relaxation of a molecule in our DFT code, with the learned potential PET-MAD choosing the steps (4 atoms): 14 s on 8 vCPUs (AMD EPYC).", "r²SCAN+rVV10 single point of a molecule in our DFT code, with a search for lower electronic states (4 atoms): 15 s on 8 vCPUs (AMD EPYC).", "r²SCAN+rVV10 search for saddles and their ends in our DFT code, with the learned potential PET-MAD choosing the steps (148 atoms): 2,624 s on 16 vCPUs (Intel Xeon).", "rev-vdW-DF2 single point of a molecule in our DFT code, with a search for lower electronic states (4 atoms): 11 s on 8 vCPUs (AMD EPYC).", "RPBE single point of a molecule in our DFT code, with a search for lower electronic states (4 atoms): 7 s on 8 vCPUs (AMD EPYC).", "HSE06-D3(BJ) single point of a molecule in our DFT code, with a search for lower electronic states (4 atoms): 12 s on 8 vCPUs (AMD EPYC).", "rev-vdW-DF2 single point in our DFT code, with a search for lower electronic states (144 atoms): 176 s on 16 vCPUs (AMD EPYC).", "RPBE single point in our DFT code, with a search for lower electronic states (144 atoms): 160 s on 16 vCPUs (Intel Xeon).", "a run of our DFT code that needed more memory, 2 runs (144 to 148 atoms): 363 to 509 s each on 16 vCPUs (AMD EPYC).", "HSE06-D3(BJ) single point in our DFT code, with a search for lower electronic states (144 atoms): 1,053 s on 32 vCPUs (Intel Xeon).", "rev-vdW-DF2 single points on 3 structures in our DFT code, with a search for lower electronic states (148 atoms): 951 s on 16 vCPUs (Intel Xeon).", "RPBE single points on 3 structures in our DFT code, with a search for lower electronic states (148 atoms): 468 s on 16 vCPUs (Intel Xeon).", "HSE06-D3(BJ) single points on 3 structures in our DFT code, with a search for lower electronic states (148 atoms): 5,845 s on 32 vCPUs (AMD EPYC 9755).", "r²SCAN+rVV10 force constants by finite differences in our DFT code, 4 runs (144 to 148 atoms): 1,536 to 2,171 s each on 16 vCPUs (AMD EPYC, Intel Xeon).", "r²SCAN+rVV10 force constants by finite differences in our DFT code (4 atoms): 38 s on 8 vCPUs (AMD EPYC)."]}